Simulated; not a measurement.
{"formula": "BaSrLaBiO6", "space_group": "P222", "property": "effective masses", "method": {"name": "r²SCAN without spin–orbit coupling or phonons, as the bare bands' conductivity masses, averaged over each edge's carriers at 300 K", "program": "The DFT code and BoltzTraP2 26.3.1", "known_error": "We have no test on bands as narrow as its holes', whose masses depend strongly on the functional, and whose real carriers often hop as small polarons, while in our tests the electrons' masses of 12 semiconductors were 8% off HSE06's."}, "notes": ["A carrier's mass is the harmonic mean over directions.", "The distance to the next band is the least at one k-point, among the states within 0.1 eV of the edge.", "Spin–orbit coupling on its heavy atoms can change the masses markedly.", "Coordinates of k are in the reciprocal axes of the conventional cell.", "The remaining notes are on the crystal's structure and ground state.", "The gap in r²SCAN is typically 20 to 30% too narrow, by our tests."], "values": {"electron_mass_mₑ": 0.56, "electron_masses_by_direction_mₑ": {"along c": 0.5, "along a": 0.59, "along b": 0.6}, "electron_density_of_states_mass_mₑ": 0.56, "effective_density_of_conduction_states_at_300_K_per_cm3": 1e+19, "conduction_bottom_at": "Γ", "distance_to_the_next_conduction_band_eV": 0.08, "hole_mass_mₑ": 5.0, "hole_masses_by_direction_mₑ": {"along a": 4.2, "along b": 4.7, "along c": 6.9}, "hole_density_of_states_mass_mₑ": 6.9, "effective_density_of_valence_states_at_300_K_per_cm3": 4.5e+20, "valence_top_at": "zone-boundary point k = (0.5, 0.5, 0.5)", "distance_to_the_next_valence_band_eV": 0.0}, "structure": {"cell": {"a": 8.738, "b": 8.745, "c": 8.698}, "sites": [["Ba", "1a", 0, 0, 0], ["Ba", "1b", 0.5, 0, 0], ["Ba", "1c", 0, 0.5, 0], ["Ba", "1f", 0.5, 0, 0.5], ["Sr", "1d", 0, 0, 0.5], ["Sr", "1e", 0.5, 0.5, 0], ["Sr", "1g", 0, 0.5, 0.5], ["Sr", "1h", 0.5, 0.5, 0.5], ["La", "4u", 0.2502, 0.2517, 0.7486], ["Bi", "4u", 0.2493, 0.2529, 0.2538], ["O", "4u", 0.0142, 0.2364, 0.2053], ["O", "4u", 0.2204, 0.4865, 0.3024], ["O", "4u", 0.2057, 0.2019, 0.4861], ["O", "4u", 0.275, 0.016, 0.2132], ["O", "4u", 0.2921, 0.2987, 0.0179], ["O", "4u", 0.4848, 0.2765, 0.3011]], "relaxed_in": "r²SCAN", "starting_structure": "a calculated one from the Materials Project"}, "ground_state": {"method": "r²SCAN", "program": "dft", "energy_above_hull_meV_per_atom": 25, "magnetic_order": "none"}, "notes_on_the_results": {"notes": ["The remaining notes are on the crystal's structure and ground state.", "Another structure of this formula, one from the Materials Project in space group P-1, lies 14 meV per atom below the crystal."]}, "run_times": {"this_property": ["r²SCAN single point with band energies, 6 runs (40 atoms, 3×3×3 k-mesh): from 13 s (bands at 10 k-points) to 3.8 min (bands at 320 k-points) on 16 vCPUs (AMD EPYC), summing to 12 min.", "BoltzTraP2, band interpolation and Boltzmann transport (40 atoms, 22 bands, 410 irreducible k-points): 16 s on 4 vCPUs (AMD EPYC).", "Together these used 3.1 vCPU-hours."]}}